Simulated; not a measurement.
{"material": "amorphous SiO₂/largely crystalline HfO₂ with an oxide layer of 75% Zr and 25% Pm", "family": "dipole layers between amorphous silica and largely crystalline hafnia", "design": {"dopant": "Zr", "codopant": "Pm", "share": 25}, "added_cations_1e14_per_cm2": {"Pm": 1.81, "Zr": 5.44}, "method": "Learned potentials made this structure. NEP89 quenched the two films, and PET-MAD relaxed them, and then, with every mass set to 25 u, melted the middle of the stack at 5000 K, held it at 3200 K for 4.5 ps, cooled it to 1400 K in 9 ps and then to 100 K, and relaxed it. r²SCAN in our DFT code at 500 eV (PAW, Γ point, dipole correction) then relaxed it for up to 12 steps, towards 0.12 eV/Å. Atoms tagged 0 stayed where the potentials put them, and those tagged 2 moved as one body. The undoped stacks' and crystalline oxides' values were calculated beforehand in our DFT code, with the same PAW files. A threshold shift is the vacuum step of a blank, which is the same stack with a layer of HfO₂, less this stack's. The learned potential is poor for open 4f shells, so it melted La in place of Pm, and only the DFT relaxation tells the two apart. There Pm is trivalent, with its 4f electrons held in the core, so their levels are left out of the gap.", "check_against_measurements": "This method missed its check: for six elements, differences between mean shifts were 0.32 V off, where 0.25 was allowed and predicting no change gives 0.44. That supports a large change's direction, and not its size. The other quantities are unchecked. No measured shift was compared for Pm. No measured shift was compared for Zr.", "limits": "There is no silicon channel, gate metal or fixed charge, and the layer was put at the interface by hand. The potentials have no explicit long-range electrostatics. PET-MAD's energies favour large dipoles more than r²SCAN's do, so it probably exaggerates differences between layers. The slab's free faces can set its gap. The melt's height is fixed by an assumed volume for each oxide, which the added thickness mostly repeats.", "note": "This is one small glass. Its step scatters from glass to glass by 0.6 to 1.2 V, depending on the layer, so only the mean of many is a prediction. A state's shares are as our DFT code divides it among the atoms, and another division would give other shares.", "caution": "Some of these results are doubtful; see the notes after them.", "zero_of_the_shifts": "The blank only adds HfO₂ to HfO₂, which should shift nothing, yet its vacuum step lies 0.26 ± 0.05 V from that of the stack with no layer, for an unknown cause. So the zero of these shifts is unsure by about that much, and those from the blank were mostly more negative than the measured ones. This layer's mean shift is negative from the blank and positive from the stack with no layer, so the calculation doesn't show which way it moves a threshold.", "threshold_shift_of_all_cells_V": {"mean": -0.224, "standard_error": 0.069, "cells": 126, "mean_from_the_stack_with_no_layer": 0.037}, "r2SCAN": {"vacuum_step_hafnia_less_silica_eV": -0.974, "slab_gap_eV": 4.222, "highest_filled_state_shares": {"Si": 0.0, "O": 0.95, "Hf": 0.02, "Zr": 0.03, "Pm": 0.0}, "lowest_empty_state_shares": {"Si": 0.01, "O": 0.36, "Hf": 0.19, "Zr": 0.42, "Pm": 0.02}, "threshold_shift_V": -0.804, "largest_force_left_eV_per_angstrom": 0.201, "dopants": {"Pm": {"effective_coordination_number": 6.01, "oxygen_bond_angstrom": 2.432, "share_of_its_oxygens_on_Si": 0.38, "share_of_its_oxygens_on_Hf": 0.62}, "Zr": {"effective_coordination_number": 4.83, "oxygen_bond_angstrom": 2.049, "share_of_its_oxygens_on_Si": 0.3, "share_of_its_oxygens_on_Hf": 0.48}}, "Si_O_Si_bridges": 43, "oxygens_on_one_Si": 10, "O_O_bonds": 0}, "structure_from_the_learned_potentials": {"cell_angstrom": [10.5, 10.5, 29.0], "elements": "Si O O Si O O O O O O O O O O Si O O O O Si O Si O Si O O O Si O O Si O Si Si O O O O O Si O O Si Si Si Si Si O O O O O O Si Si O O O Si Si Si Si O O O O O O Si Si O O O O O Hf O O Hf Hf O O O Hf Hf O Hf O Hf O O Hf O O O O O O O O O O Hf Hf O Hf O Hf Hf Hf O O Hf O O O O O O O O Hf O O O O O O Hf O O Hf O Hf Hf O Hf O Hf Hf Hf O O O O O Zr Zr O O O O Zr O O O O Zr O O O Zr O Pm O Pm Zr", "tags": "01100000110010110111111101010010011001101110101111100110110000110000011012222112121222122211122222122121112111112111221112112121122211112221212211111111111111111111111", "positions_angstrom": [[5.218, 5.362, 7.897], [1.291, 6.019, 11.431], [8.076, 3.79, 9.204], [4.324, 3.213, 6.008], [1.137, 1.319, 5.824], [6.629, 0.207, 6.026], [0.399, 10.289, 7.978], [4.559, 6.758, 7.338], [2.592, 4.383, 9.803], [2.312, 0.968, 12.526], [2.836, 3.386, 5.366], [2.194, 7.564, 6.554], [0.822, 8.059, 9.804], [7.838, 1.337, 8.144], [1.547, 3.273, 9.232], [9.507, 6.052, 9.935], [4.456, 1.588, 6.137], [9.144, 9.34, 9.804], [6.483, 6.633, 11.349], [8.306, 1.096, 16.388], [5.368, 5.307, 9.467], [4.53, 9.713, 9.351], [3.973, 10.436, 10.712], [6.058, 2.546, 11.738], [0.028, 6.51, 5.406], [9.506, 10.124, 12.484], [10.154, 7.907, 7.559], [0.132, 6.906, 10.749], [5.563, 3.87, 5.132], [4.366, 4.037, 7.431], [1.588, 2.288, 11.97], [4.326, 9.26, 6.186], [7.028, 4.199, 5.834], [9.347, 4.759, 8.972], [9.736, 7.7, 11.852], [3.38, 8.829, 8.55], [7.637, 2.713, 6.042], [5.686, 8.694, 9.868], [4.565, 2.066, 12.066], [1.472, 2.885, 6.103], [3.963, 5.674, 11.63], [7.386, 8.984, 11.844], [6.04, 8.186, 11.372], [0.607, 7.782, 6.236], [2.543, 5.006, 11.31], [0.201, 0.11, 6.357], [8.947, 9.058, 11.406], [6.102, 4.153, 11.792], [0.306, 2.497, 13.004], [7.061, 1.99, 12.873], [4.799, 8.316, 12.343], [1.792, 2.91, 7.694], [9.182, 0.542, 6.045], [5.476, 5.426, 11.059], [7.878, 2.185, 9.55], [9.522, 5.233, 7.455], [6.4, 2.052, 10.23], [1.54, 2.089, 10.363], [10.381, 8.952, 8.791], [7.81, 1.194, 6.542], [5.103, 0.162, 6.578], [3.623, 8.076, 7.125], [0.08, 3.837, 9.383], [8.885, 1.765, 10.757], [5.194, 0.178, 8.186], [0.514, 9.245, 5.522], [6.644, 5.122, 7.129], [0.252, 3.848, 5.63], [9.777, 5.136, 5.868], [3.876, 0.604, 12.217], [2.289, 3.74, 12.343], [8.309, 4.967, 5.146], [1.952, 2.136, 18.205], [5.419, 8.532, 22.043], [5.42, 5.813, 21.859], [1.922, 7.068, 23.44], [1.921, 5.814, 21.859], [3.635, 1.982, 20.127], [8.972, 5.858, 19.718], [5.417, 1.812, 23.432], [7.111, 9.955, 20.154], [3.667, 0.519, 23.797], [3.674, 9.944, 20.121], [7.168, 9.65, 22.329], [0.169, 4.405, 22.346], [1.916, 3.288, 22.05], [3.66, 8.783, 18.34], [7.166, 2.96, 23.866], [8.916, 1.812, 23.435], [8.919, 3.291, 22.054], [5.197, 4.807, 18.181], [3.513, 3.413, 18.706], [8.988, 1.082, 14.894], [7.168, 8.214, 23.863], [1.912, 0.564, 21.846], [8.923, 5.819, 21.865], [8.916, 0.566, 21.846], [1.921, 8.534, 22.042], [0.278, 7.224, 19.99], [0.166, 2.959, 23.868], [5.417, 0.562, 21.845], [8.784, 4.187, 18.355], [3.669, 4.402, 22.339], [1.867, 0.751, 19.753], [0.164, 4.615, 20.156], [5.47, 6.132, 19.751], [3.67, 8.216, 23.861], [1.953, 6.103, 19.721], [6.836, 3.461, 18.114], [0.224, 3.304, 18.422], [5.393, 10.081, 18.212], [3.66, 4.719, 20.249], [5.42, 7.066, 23.442], [3.923, 6.735, 15.642], [5.358, 7.498, 17.999], [1.891, 4.641, 18.28], [7.166, 0.518, 23.802], [3.672, 5.771, 23.814], [5.046, 2.242, 18.042], [1.568, 5.359, 14.862], [7.215, 1.919, 19.477], [3.67, 9.651, 22.325], [7.057, 4.694, 20.14], [2.113, 7.34, 17.876], [7.17, 5.771, 23.819], [3.914, 9.409, 16.218], [8.92, 8.537, 22.051], [0.216, 9.935, 20.196], [8.958, 0.602, 19.665], [5.419, 3.287, 22.047], [0.177, 5.772, 23.822], [1.916, 1.812, 23.433], [9.312, 1.417, 17.668], [5.418, 0.879, 19.758], [7.082, 8.804, 18.242], [7.32, 7.174, 19.601], [0.171, 9.653, 22.327], [0.164, 0.518, 23.802], [8.922, 7.069, 23.447], [0.298, 8.483, 18.336], [7.168, 4.405, 22.344], [0.212, 8.383, 16.261], [3.667, 2.96, 23.863], [0.174, 8.215, 23.861], [3.689, 7.249, 19.863], [7.066, 4.83, 16.367], [9.026, 5.416, 16.387], [8.979, 1.486, 12.819], [1.885, 9.854, 18.265], [2.931, 2.597, 15.487], [0.049, 1.92, 19.893], [10.433, 3.72, 16.312], [4.249, 8.458, 14.284], [9.826, 6.46, 17.918], [9.292, 6.372, 14.768], [7.678, 7.414, 16.807], [7.546, 10.13, 16.504], [5.847, 6.495, 16.249], [8.995, 9.374, 18.506], [6.182, 7.743, 14.733], [2.286, 8.173, 14.117], [1.817, 7.149, 15.675], [4.423, 0.013, 13.636], [4.723, 1.037, 15.93], [7.1, 2.191, 16.486], [8.676, 8.529, 14.898], [1.355, 3.474, 14.858]]}, "structure_after_r2SCAN": {"cell_angstrom": [10.5, 10.5, 29.0], "elements": "Si O O Si O O O O O O O O O O Si O O O O Si O Si O Si O O O Si O O Si O Si Si O O O O O Si O O Si Si Si Si Si O O O O O O Si Si O O O Si Si Si Si O O O O O O Si Si O O O O O Hf O O Hf Hf O O O Hf Hf O Hf O Hf O O Hf O O O O O O O O O O Hf Hf O Hf O Hf Hf Hf O O Hf O O O O O O O O Hf O O O O O O Hf O O Hf O Hf Hf O Hf O Hf Hf Hf O O O O O Zr Zr O O O O Zr O O O O Zr O O O Zr O Pm O Pm Zr", "tags": "01100000110010110111111101010010011001101110101111100110110000110000011012222112121222122211122222122121112111112111221112112121122211112221212211111111111111111111111", "positions_angstrom": [[5.218, 5.362, 7.897], [1.275, 6.038, 11.442], [8.053, 3.83, 9.174], [4.324, 3.213, 6.008], [1.137, 1.319, 5.824], [6.629, 0.207, 6.026], [0.399, 10.289, 7.978], [4.559, 6.758, 7.338], [2.546, 4.44, 9.776], [2.394, 0.998, 12.504], [2.836, 3.386, 5.366], [2.194, 7.564, 6.554], [0.804, 8.097, 9.839], [7.838, 1.337, 8.144], [1.545, 3.284, 9.22], [9.539, 6.04, 9.912], [4.456, 1.588, 6.137], [9.063, 9.291, 9.708], [6.447, 6.692, 11.358], [8.085, 1.073, 15.945], [5.362, 5.327, 9.467], [4.542, 9.714, 9.315], [3.994, 10.554, 10.592], [6.091, 2.617, 11.689], [0.028, 6.51, 5.406], [9.519, 10.11, 12.312], [10.154, 7.907, 7.559], [0.113, 6.919, 10.757], [5.563, 3.87, 5.132], [4.366, 4.037, 7.431], [1.634, 2.276, 11.91], [4.326, 9.26, 6.186], [7.028, 4.199, 5.834], [9.357, 4.752, 8.965], [9.613, 7.675, 11.792], [3.38, 8.829, 8.55], [7.637, 2.713, 6.042], [5.752, 8.732, 9.768], [4.585, 2.166, 12.009], [1.472, 2.885, 6.103], [3.956, 5.667, 11.633], [7.32, 9.027, 11.83], [5.97, 8.232, 11.301], [0.607, 7.782, 6.236], [2.527, 5.027, 11.3], [0.201, 0.11, 6.357], [8.869, 9.043, 11.306], [6.156, 4.22, 11.781], [0.342, 2.466, 12.912], [7.12, 2.025, 12.768], [4.572, 8.382, 12.017], [1.792, 2.91, 7.694], [9.182, 0.542, 6.045], [5.469, 5.465, 11.056], [7.86, 2.228, 9.494], [9.522, 5.233, 7.455], [6.391, 2.118, 10.178], [1.6, 2.072, 10.312], [10.381, 8.952, 8.791], [7.81, 1.194, 6.542], [5.103, 0.162, 6.578], [3.623, 8.076, 7.125], [0.052, 3.781, 9.374], [8.917, 1.764, 10.621], [5.194, 0.178, 8.186], [0.514, 9.245, 5.522], [6.644, 5.122, 7.129], [0.252, 3.848, 5.63], [9.777, 5.136, 5.868], [3.948, 0.677, 12.093], [2.318, 3.725, 12.288], [8.309, 4.967, 5.146], [1.555, 2.143, 17.58], [5.136, 8.538, 21.432], [5.137, 5.819, 21.248], [1.639, 7.073, 22.829], [1.638, 5.82, 21.248], [3.318, 1.993, 19.386], [8.743, 5.963, 19.144], [5.134, 1.818, 22.821], [6.812, 9.951, 19.574], [3.384, 0.525, 23.186], [3.428, 9.952, 19.543], [6.885, 9.656, 21.718], [-0.114, 4.411, 21.735], [1.633, 3.293, 21.439], [3.368, 8.799, 17.769], [6.883, 2.965, 23.255], [8.633, 1.818, 22.824], [8.636, 3.296, 21.442], [4.954, 4.876, 17.488], [3.209, 3.386, 17.863], [8.925, 0.86, 14.582], [6.885, 8.22, 23.251], [1.629, 0.569, 21.234], [8.64, 5.824, 21.254], [8.633, 0.571, 21.235], [1.638, 8.54, 21.431], [-0.01, 7.236, 19.473], [-0.116, 2.964, 23.257], [5.134, 0.567, 21.234], [8.534, 4.306, 17.77], [3.386, 4.408, 21.728], [1.588, 0.803, 19.16], [-0.095, 4.641, 19.567], [5.139, 6.11, 19.144], [3.388, 8.221, 23.25], [1.665, 6.08, 19.094], [6.599, 3.538, 17.574], [-0.097, 3.311, 17.908], [5.134, 10.138, 17.637], [3.384, 4.692, 19.548], [5.137, 7.072, 22.83], [3.629, 6.792, 15.201], [5.104, 7.532, 17.461], [1.57, 4.657, 17.613], [6.883, 0.523, 23.19], [3.389, 5.776, 23.202], [4.921, 2.29, 17.556], [1.558, 5.305, 14.432], [6.999, 1.931, 18.93], [3.387, 9.656, 21.714], [6.723, 4.662, 19.509], [1.772, 7.387, 17.299], [6.887, 5.777, 23.208], [3.638, 9.482, 15.761], [8.637, 8.542, 21.44], [-0.051, 9.941, 19.599], [8.668, 0.63, 19.126], [5.136, 3.292, 21.436], [-0.106, 5.777, 23.211], [1.633, 1.818, 22.822], [9.072, 1.452, 17.198], [5.148, 0.927, 19.185], [6.799, 8.795, 17.726], [7.048, 7.164, 19.05], [-0.112, 9.658, 21.716], [-0.119, 0.523, 23.191], [8.639, 7.075, 22.836], [0.033, 8.578, 17.848], [6.886, 4.41, 21.733], [-0.104, 8.684, 15.799], [3.384, 2.966, 23.251], [-0.109, 8.221, 23.25], [3.38, 7.242, 19.262], [6.869, 4.827, 15.733], [8.806, 5.482, 15.874], [9.027, 1.489, 12.63], [1.632, 9.901, 17.713], [3.11, 2.898, 15.638], [-0.23, 1.943, 19.396], [10.184, 3.763, 15.785], [3.953, 8.454, 13.966], [9.627, 6.544, 17.362], [9.65, 6.578, 14.501], [7.462, 7.368, 16.268], [7.225, 10.148, 16.006], [5.559, 6.442, 15.733], [8.695, 9.396, 17.964], [5.92, 7.749, 14.286], [1.965, 8.218, 13.666], [1.281, 7.202, 15.128], [4.564, 0.021, 13.428], [4.767, 0.985, 15.598], [6.915, 2.189, 15.944], [8.476, 8.636, 14.547], [1.415, 3.501, 14.745]]}, "notes_on_the_results": {"known_limit": "Where our DFT code holds a lanthanide's 4f shell in the core, it uses pslibrary's PAW files with an added f projector. That projector was set by agreement with VASP, so a repeat in VASP isn't wholly independent. "}, "run_times": ["melt and quench of 2 cells with the learned potential PET-MAD, 64 runs (167 atoms): 2,367 to 5,759 s each on 4 vCPUs (AMD EPYC, Intel Xeon).", "r²SCAN relaxation in our DFT code, 127 runs (167 atoms): 127 to 958 s each on 16 vCPUs (AMD EPYC, Intel Xeon).", "HSE06 single point in our DFT code, 4 runs (167 atoms): 510 to 1,216 s each on 16 vCPUs (AMD EPYC, Intel Xeon)."]}